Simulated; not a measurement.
{"formula": "Mg2Ta2Ir3", "space_group": "R-3m", "property": "plasma frequency and Fermi velocity", "method": {"name": "r²SCAN", "program": "The DFT code and BoltzTraP2 26.3.1", "known_error": "In our tests on 28 metals, its plasma frequencies missed the measured ones by 13% in the median and were mostly too high, most of all in the magnets Fe and FeSn, at 1.7 and 2.6 times the measured."}, "notes": ["BoltzTraP2 interpolated the bands from 512 irreducible k-points. The sums over the Fermi surface are at 300 K, without spin–orbit coupling. The plasma frequency is Drude's, unscreened. All electrons are taken to have one mean free path λ, which isn't calculated. Correlations that make electrons heavier are left out."], "structure": {"cell": {"a": 4.435, "c": 21.696}, "sites": [["Mg", "6c", 0, 0, 0.1323], ["Ta", "6c", 0, 0, 0.3829], ["Ir", "3a", 0, 0, 0], ["Ir", "6c", 0, 0, 0.2616]], "relaxed_in": "r²SCAN", "starting_structure": "a calculated one from the Alexandria database"}, "values": {"plasma_frequency_eV": 3.68, "rms_fermi_velocity_1e5_m_per_s": 5.43, "resistivity_times_mean_free_path_1e-16_ohm_m2": 20.4, "lowest_plasma_frequency_eV": 3.18, "highest_plasma_frequency_eV": 3.91, "resistivity_times_mean_free_path_along_best_axis_1e-16_ohm_m2": 19.1, "resistivity_times_mean_free_path_along_worst_axis_1e-16_ohm_m2": 23.6}, "ground_state": {"method": "r²SCAN", "program": "dft", "energy_above_hull_meV_per_atom": 50, "magnetic_order": "none"}, "notes_on_the_results": {"notes": ["The plasma frequency is 3.91 eV in the ab plane and 3.18 along c, with a root mean square of 3.68. On their own k-mesh, these sums have 0.31 states per eV and atom at the Fermi level.", "The resistivity times λ is 19.1 × 10⁻¹⁶ Ω m² in the ab plane and 23.6 along c, with a harmonic mean of 20.4."]}, "run_times": {"this_property": ["r²SCAN single point with band energies, 2 runs (7 atoms, 392 k-points): 12 s (bands at 88 k-points) and 18 s (bands at 169 k-points) on 4 vCPUs (AMD EPYC).", "r²SCAN single point with band energies, 3 runs (7 atoms, 392 k-points): from 10 s (bands at 512 k-points) to 11 s (bands at 320 k-points) on 16 vCPUs (AMD EPYC), summing to 31 s.", "BoltzTraP2, band interpolation and Boltzmann transport, 3 runs (7 atoms, 3 bands): from 4 s (88 irreducible k-points) to 4 s (512 irreducible k-points) on 4 vCPUs (AMD EPYC), summing to 12 s.", "Together these used 11 vCPU-minutes."]}}